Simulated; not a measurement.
{"formula": "Cs3Mo6O2(PO4)2(P2O7)4", "space_group": "P-1", "property": "a calculation that gave no result", "of": {"calculation": "magnetocrystalline anisotropy", "settings": {"functional": "r2SCAN", "self-consistent": false}}, "method": {"name": "magnetocrystalline anisotropy, for the crystal as relaxed in r²SCAN+U (U = 2.7 eV on Mo)", "program": "dft"}, "notes": ["The remaining notes are on the crystal's structure and ground state.", "r²SCAN+U can choose the wrong magnetic order, or give one to a crystal that really has none."], "caution": "The crystal's structure or ground state is in some doubt; see the notes after the results.", "structure": {"cell": {"a": 6.473, "b": 9.554, "c": 14.324, "alpha": 89.86, "beta": 91.44, "gamma": 105.96}, "sites": [["Cs", "1a", 0, 0, 0], ["Cs", "2i", 0.0381, 0.3752, 0.2842], ["Mo", "2i", 0.2648, 0.3351, 0.6126], ["Mo", "2i", 0.2832, 0.3697, 0.8639], ["Mo", "2i", 0.3794, 0.0407, 0.2499], ["P", "2i", 0.157, 0.0461, 0.7467], ["P", "2i", 0.2598, 0.7171, 0.1129], ["P", "2i", 0.286, 0.7648, 0.4105], ["P", "2i", 0.4883, 0.7195, 0.9388], ["P", "2i", 0.4945, 0.7032, 0.5753], ["O", "2i", 0.0237, 0.6326, 0.1033], ["O", "2i", 0.0539, 0.674, 0.4127], ["O", "2i", 0.071, 0.0558, 0.2447], ["O", "2i", 0.175, 0.128, 0.6535], ["O", "2i", 0.2129, 0.1489, 0.8313], ["O", "2i", 0.2572, 0.3947, 0.7352], ["O", "2i", 0.2888, 0.8509, 0.1716], ["O", "2i", 0.2952, 0.2848, 0.4753], ["O", "2i", 0.3021, 0.9436, 0.7474], ["O", "2i", 0.3224, 0.9144, 0.3685], ["O", "2i", 0.3354, 0.3178, 0.0019], ["O", "2i", 0.3362, 0.7743, 0.0101], ["O", "2i", 0.3472, 0.5491, 0.573], ["O", "2i", 0.3456, 0.5921, 0.8853], ["O", "2i", 0.3667, 0.7983, 0.5181], ["O", "2i", 0.3914, 0.6145, 0.1439], ["O", "2i", 0.4172, 0.6699, 0.3697], ["O", "2i", 0.4191, 0.1505, 0.1218], ["O", "2i", 0.4653, 0.237, 0.3268]], "relaxed_in": "r²SCAN+U (U = 2.7 eV on Mo)", "starting_structure": "a measured one from the Crystallography Open Database"}, "ground_state": {"method": "r²SCAN+U", "program": "dft", "energy_above_hull_meV_per_atom": 0, "magnetic_order": "ferromagnetic", "kind_of_order_is_decided_in_this_method": false}, "notes_on_the_results": {"notes": ["The anisotropy is not settled, since the spins' response to spin–orbit coupling could not be solved.", "The remaining notes are on the crystal's structure and ground state.", "The magnetic order is undecided, since the lowest states are too close to rank with confidence.", "The ground state's Fermi level lies about 0.2 eV below a gap of about 0.6 eV, with 1 hole between them for every 57 atoms.", "The crystal comes out as a metal with its U, which suits insulators: a U favours moments, and an order of charges or orbitals that would open a gap can be missed."]}, "run_times": {"this_calculation": ["r²SCAN single point with force-theorem magnetic anisotropy, stopped by an error (57 atoms, 64 k-points, spin-polarised): 12 min on 16 vCPUs (AMD EPYC)."]}}